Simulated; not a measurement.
{"formula": "HgZnTe2", "space_group": "R3m", "property": "band gap under pressure", "method": {"name": "r²SCAN+rVV10, from cells of slightly less and more volume with the shape and atoms relaxed, at 0 K", "program": "dft", "known_error": "In our tests of r²SCAN on nine mostly stiff crystals without moments, the gap's dE/d ln V was on average 1.0 eV from the measured one and its dE/dP 7 meV per GPa, though a soft crystal's error per GPa can be many times that."}, "notes": ["The remaining notes are on the crystal's structure and ground state.", "The ground state's two gaps alone don't show whether spin–orbit coupling has inverted the bands.", "With spin–orbit coupling a gap in r²SCAN+rVV10 is usually too narrow, unless the bands are inverted, so it needn't be nearer the real one than the gap without."], "caution": "Some of these results are doubtful; see the notes after them.", "structure": {"cell": {"a": 4.449, "c": 21.911}, "sites": [["Hg", "3a", 0, 0, 0], ["Zn", "3a", 0, 0, 0.4967], ["Te", "3a", 0, 0, 0.1277], ["Te", "3a", 0, 0, 0.6167]], "relaxed_in": "r²SCAN+rVV10", "starting_structure": "a calculated one from the Alexandria database"}, "values": {"gap_slope_with_pressure_meV_per_GPa": 68.4, "gap_slope_with_log_volume_eV": -3.21, "least_direct_gap_slope_with_log_volume_eV": -3.21, "hydrostatic_bulk_modulus_GPa": 46.9}, "ground_state": {"method": "r²SCAN+rVV10", "program": "dft", "energy_above_hull_meV_per_atom": 22, "band_gap_eV": 0.4, "band_gap_with_spin_orbit_eV": 0.14, "magnetic_order": "none"}, "notes_on_the_results": {"notes": ["With 2% less and more volume (steps of 0.02 in ln V), and the shape and atoms relaxed, the pressure changes by +0.98 and −0.89 GPa, which is a bulk modulus of 46.9 GPa. Each 1% of volume changes a by 0.35% and c by 0.29%.", "The r²SCAN+rVV10 gap changes by +65 meV when squeezed and by −64 meV when stretched, so dE/d ln V is −3.21 eV and dE/dP is 68.4 meV per GPa.", "The gap stays direct, so the least direct gap has nearly the same slope.", "Spin–orbit coupling more than halves the gap in r²SCAN+rVV10, so these values, which leave it out, may be far off.", "The remaining notes are on the crystal's structure and ground state.", "Another structure of this formula, one built by analogy in space group I-42d, lies 19 meV per atom below the crystal.", "In r²SCAN+rVV10, a gap as narrow as this crystal's is often half the real one, or less."]}, "run_times": {"this_property": ["r²SCAN+rVV10 relaxation in a fixed cell, 5 runs (4 atoms, 338 k-points): from 9 s (1 step) to 22 s (4 steps) on 4 vCPUs (AMD EPYC), summing to 78 s.", "r²SCAN+rVV10 single point with band energies, 3 runs (4 atoms, 196 k-points, bands at 39 k-points): 8 to 9 s each on 4 vCPUs (AMD EPYC), summing to 26 s.", "Together these used 6.9 vCPU-minutes."]}}